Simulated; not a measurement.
{"material": "β-Al₀.₅Ga₁.₅O₃/β-Al₁.₅In₀.₅O₃ on β-Ga₂O₃(010)", "family": "junctions of β-Ga₂O₃'s alloys", "design": {"substrate": "beta-Ga2O3", "face": "010", "first": "beta-Al0.5Ga1.5O3", "second": "beta-Al1.5In0.5O3"}, "junction": "β-Al₀.₅Ga₁.₅O₃/β-Al₁.₅In₀.₅O₃ on β-Ga₂O₃(010)", "structure": "β-gallia", "substrate": "β-Ga₂O₃", "face": "(010)", "method": {"program": "dft", "version": "0.2.0 for most permittivities and relaxations of superlattices", "settings": "PAW at 520 eV. Each layer is relaxed in r²SCAN as a strained bulk crystal. Its band edges are those of a dielectric-dependent hybrid, which is PBE0 with its share of exact exchange set once to the inverse of the layer's electronic permittivity in r²SCAN. r²SCAN adds the shifts from a finer k-mesh and from spin–orbit coupling. The potentials at the atoms of an r²SCAN superlattice line up the two layers, whose middles are held while the interfaces relax, and the barriers are the mean of its two interfaces'."}, "check_against_measurements": {"summary": "The barrier for electrons was compared with 10 measured junctions of β-(Al,Ga)₂O₃ on β-Ga₂O₃ (Bhuiyan et al., 2020, 2021 and 2023; Wakabayashi et al., 2018), each a valence offset from photoemission plus measured gaps, with up to 52% Al, which was rounded to eighths. Its mean error was 0.07 eV in a value and 0.12 eV in a change between two junctions, but nine of the ten come from one laboratory and are uncertain by 0.15 to 0.2 eV, and four are on (100), which isn't offered here since its calculated value depends by up to 0.2 eV on where the alloy's cell is cut. The barrier for holes, on which the type of alignment rests, failed its check, and the face's effect, alloys with In or more Al, other substrates and the gaps are unchecked.", "properties": {"barrier for electrons": {"bar": "met", "least_change_taken_as_resolved": "0.2 eV"}}, "failed": {"barrier for holes": "an error in a change of 0.133 eV, against a bar of 0.06 and 0.125 for predicting no change"}}, "warnings": "An alloy is one small ordered cell, the interfaces are undoped, and the atoms don't vibrate. Whether a layer could be grown, or would relax its strain, separate or take another structure, is untested.", "definitions": "The barrier for electrons is the second layer's conduction edge less the first's, and that for holes is the first's valence edge less the second's. Of the four methods, the last is the result, and the only one that the check against measurements speaks of. The substrate only sets the lattice in the plane. Strain is positive under tension, against a lattice that in an alloy is interpolated linearly between calculated ones.", "barriers_from_the_first_layer_into_the_second_eV": {"r²SCAN": {"electrons": 0.334, "holes": 0.056}, "HSE06": {"electrons": 0.232, "holes": 0.085}, "dielectric-dependent hybrid": {"electrons": 0.334, "holes": 0.303}, "that hybrid with spin–orbit coupling": {"electrons": 0.335, "holes": 0.304}}, "calculated_alignment": "straddling (type I)", "layers": [{"material": "β-Al₀.₅Ga₁.₅O₃", "is_an_ordered_model_of_an_alloy": true, "strains_along_the_cell_vectors_in_the_plane_percent": [0.83, 0.92], "principal_strains_in_the_plane_percent": [0.82, 0.96], "strain_along_the_growth_percent": -0.83, "mean_bonds_A": {"Al–O": 1.945, "Ga–O": 1.995, "Ga–O in tetrahedra": 1.848}, "electronic_permittivity_r2scan": 3.57, "share_of_exact_exchange": 0.28, "orbitals_of_the_edges_r2scan": {"valence": {"O 2p": 0.983, "Ga 4p": 0.006, "Ga 3d": 0.006}, "conduction": {"O 2s": 0.303, "O 2p": 0.046, "Al 3s": 0.075, "Ga 4s": 0.559, "Ga 4p": 0.016}}, "gap_eV": {"r²SCAN": 3.278, "HSE06": 4.406, "dielectric-dependent hybrid": 5.439, "that hybrid with spin–orbit coupling": 5.44}, "structure_before_relaxing_A": {"symbols": ["O", "O", "O", "O", "O", "O", "O", "O", "O", "O", "O", "O", "Al", "Al", "Ga", "Ga", "Ga", "Ga", "Ga", "Ga"], "cell": [[5.809, 0.0, 0.0], [-2.925066, 11.899769, 0.0], [0.0, 0.0, 2.991042]], "positions": [[0.156354, 1.963462, 0.0], [2.764431, 2.05866, 0.0], [0.04208, 5.902285, 0.0], [2.841854, 5.997484, 0.0], [0.119503, 9.841109, 0.0], [2.72758, 9.936307, 0.0], [4.304387, 0.047599, 1.495521], [1.582036, 3.891225, 1.495521], [4.190113, 3.986423, 1.495521], [-1.306179, 7.913346, 1.495521], [1.301898, 8.008545, 1.495521], [-1.420453, 11.85217, 1.495521], [2.990452, 4.045922, 0.0], [-0.106518, 7.853848, 0.0], [1.356015, 1.903963, 1.495521], [1.527919, 9.995806, 1.495521], [4.354899, 1.070979, 0.0], [-1.470965, 10.82879, 0.0], [-0.008432, 4.878905, 1.495521], [2.892366, 7.020864, 1.495521]]}, "structure_after_relaxing_A": {"symbols": ["O", "O", "O", "O", "O", "O", "O", "O", "O", "O", "O", "O", "Al", "Al", "Ga", "Ga", "Ga", "Ga", "Ga", "Ga"], "cell": [[5.809, 0.0, 0.0], [-2.925066, 11.899769, 0.0], [0.0, 0.0, 2.982012]], "positions": [[0.155898, 1.981749, 0.0], [2.794061, 2.137197, 0.0], [0.035914, 5.950538, 0.0], [2.84802, 5.949231, 0.0], [0.089873, 9.762572, 0.0], [2.728036, 9.91802, 0.0], [4.297626, 0.031885, 1.491006], [1.61184, 3.928555, 1.491006], [4.146273, 4.044425, 1.491006], [-1.262339, 7.855344, 1.491006], [1.272094, 7.971214, 1.491006], [-1.413692, 11.867884, 1.491006], [2.977465, 4.0897, 0.0], [-0.093531, 7.810069, 0.0], [1.386395, 1.920402, 1.491006], [1.497539, 9.979367, 1.491006], [4.353545, 1.100213, 0.0], [-1.469611, 10.799557, 0.0], [-0.017654, 4.879998, 1.491006], [2.901588, 7.019771, 1.491006]]}}, {"material": "β-Al₁.₅In₀.₅O₃", "is_an_ordered_model_of_an_alloy": true, "strains_along_the_cell_vectors_in_the_plane_percent": [0.64, -0.24], "principal_strains_in_the_plane_percent": [-0.8, 0.88], "strain_along_the_growth_percent": 0.58, "mean_bonds_A": {"In–O": 2.139, "Al–O": 1.971, "Al–O in tetrahedra": 1.776}, "electronic_permittivity_r2scan": 3.22, "share_of_exact_exchange": 0.311, "orbitals_of_the_edges_r2scan": {"valence": {"O 2p": 0.969, "Al 3p": 0.02}, "conduction": {"O 2s": 0.283, "O 2p": 0.092, "In 5s": 0.316, "In 5p": 0.021, "Al 3s": 0.28, "Al 3p": 0.008}}, "gap_eV": {"r²SCAN": 3.667, "HSE06": 4.723, "dielectric-dependent hybrid": 6.077, "that hybrid with spin–orbit coupling": 6.079}, "structure_before_relaxing_A": {"symbols": ["O", "O", "O", "O", "O", "O", "O", "O", "O", "O", "O", "O", "In", "In", "Al", "Al", "Al", "Al", "Al", "Al"], "cell": [[5.809, 0.0, 0.0], [-2.925066, 11.899769, 0.0], [0.0, 0.0, 3.034343]], "positions": [[0.156354, 1.963462, 0.0], [2.764431, 2.05866, 0.0], [0.04208, 5.902285, 0.0], [2.841854, 5.997484, 0.0], [0.119503, 9.841109, 0.0], [2.72758, 9.936307, 0.0], [4.304387, 0.047599, 1.517172], [1.582036, 3.891225, 1.517172], [4.190113, 3.986423, 1.517172], [-1.306179, 7.913346, 1.517172], [1.301898, 8.008545, 1.517172], [-1.420453, 11.85217, 1.517172], [2.990452, 4.045922, 0.0], [-0.106518, 7.853848, 0.0], [1.356015, 1.903963, 1.517172], [1.527919, 9.995806, 1.517172], [4.354899, 1.070979, 0.0], [-1.470965, 10.82879, 0.0], [-0.008432, 4.878905, 1.517172], [2.892366, 7.020864, 1.517172]]}, "structure_after_relaxing_A": {"symbols": ["O", "O", "O", "O", "O", "O", "O", "O", "O", "O", "O", "O", "In", "In", "Al", "Al", "Al", "Al", "Al", "Al"], "cell": [[5.809, 0.0, 0.0], [-2.925066, 11.899769, 0.0], [0.0, 0.0, 3.052527]], "positions": [[0.15338, 1.749455, 0.0], [2.728299, 1.857822, 0.0], [0.085904, 5.69569, 0.0], [2.79803, 6.204079, 0.0], [0.155635, 10.041948, 0.0], [2.730554, 10.150314, 0.0], [4.316944, 0.107835, 1.526264], [1.409403, 3.697843, 1.526264], [4.307347, 3.949836, 1.526264], [-1.423413, 7.949934, 1.526264], [1.474531, 8.201926, 1.526264], [-1.433009, 11.791934, 1.526264], [2.915668, 4.030594, 0.0], [-0.031733, 7.869175, 0.0], [1.305074, 1.728429, 1.526264], [1.57886, 10.17134, 1.526264], [4.338338, 1.009316, 0.0], [-1.454404, 10.890453, 0.0], [0.005141, 4.781101, 1.526264], [2.878793, 7.118669, 1.526264]]}}], "superlattice": {"thicknesses_A": {"β-Al₀.₅Ga₁.₅O₃": 10.4, "β-Al₁.₅In₀.₅O₃": 10.7}, "atoms_held": [2, 5, 9, 12, 16, 19, 22, 25, 29, 32, 36, 39, 44, 47, 50, 53, 58, 61, 64, 67, 71, 74, 78, 81, 85, 88, 93, 96, 100, 103, 107, 110, 113, 116, 121, 124, 127, 130, 135, 138], "structure_before_relaxing_A": {"symbols": ["O", "O", "O", "O", "O", "O", "O", "O", "O", "O", "O", "O", "O", "O", "O", "O", "O", "O", "O", "O", "O", "O", "O", "O", "O", "O", "O", "O", "O", "O", "O", "O", "O", "O", "O", "O", "O", "O", "O", "O", "O", "O", "Al", "Al", "Al", "Al", "Al", "Al", "Al", "Ga", "Ga", "Ga", "Ga", "Ga", "Ga", "Ga", "Ga", "Ga", "Ga", "Ga", "Ga", "Ga", "Ga", "Ga", "Ga", "Ga", "Ga", "Ga", "Ga", "Ga", "O", "O", "O", "O", "O", "O", "O", "O", "O", "O", "O", "O", "O", "O", "O", "O", "O", "O", "O", "O", "O", "O", "O", "O", "O", "O", "O", "O", "O", "O", "O", "O", "O", "O", "O", "O", "O", "O", "O", "O", "O", "O", "In", "In", "In", "In", "In", "In", "In", "Al", "Al", "Al", "Al", "Al", "Al", "Al", "Al", "Al", "Al", "Al", "Al", "Al", "Al", "Al", "Al", "Al", "Al", "Al", "Al", "Al"], "cell": [[5.809, 0.0, 0.0], [-2.925066, 11.899769, 0.0], [0.0, 0.0, 21.120886]], "positions": [[0.155898, 1.981749, 0.0], [0.155898, 1.981749, 2.982012], [0.155898, 1.981749, 5.964024], [0.155898, 1.981749, 8.946036], [2.794061, 2.137197, 2.982012], [2.794061, 2.137197, 5.964024], [2.794061, 2.137197, 8.946036], [0.035914, 5.950538, 0.0], [0.035914, 5.950538, 2.982012], [0.035914, 5.950538, 5.964024], [0.035914, 5.950538, 8.946036], [2.84802, 5.949231, 2.982012], [2.84802, 5.949231, 5.964024], [2.84802, 5.949231, 8.946036], [0.089873, 9.762572, 0.0], [0.089873, 9.762572, 2.982012], [0.089873, 9.762572, 5.964024], [0.089873, 9.762572, 8.946036], [2.728036, 9.91802, 2.982012], [2.728036, 9.91802, 5.964024], [2.728036, 9.91802, 8.946036], [4.297626, 0.031885, 1.491006], [4.297626, 0.031885, 4.473018], [4.297626, 0.031885, 7.45503], [1.61184, 3.928555, 1.491006], [1.61184, 3.928555, 4.473018], [1.61184, 3.928555, 7.45503], [1.61184, 3.928555, 10.437042], [4.146273, 4.044425, 1.491006], [4.146273, 4.044425, 4.473018], [4.146273, 4.044425, 7.45503], [-1.262339, 7.855344, 1.491006], [-1.262339, 7.855344, 4.473018], [-1.262339, 7.855344, 7.45503], [-1.262339, 7.855344, 10.437042], [1.272094, 7.971214, 1.491006], [1.272094, 7.971214, 4.473018], [1.272094, 7.971214, 7.45503], [-1.413692, 11.867884, 1.491006], [-1.413692, 11.867884, 4.473018], [-1.413692, 11.867884, 7.45503], [-1.413692, 11.867884, 10.437042], [2.977465, 4.0897, 0.0], [2.977465, 4.0897, 2.982012], [2.977465, 4.0897, 5.964024], [2.977465, 4.0897, 8.946036], [-0.093531, 7.810069, 2.982012], [-0.093531, 7.810069, 5.964024], [-0.093531, 7.810069, 8.946036], [1.386395, 1.920402, 1.491006], [1.386395, 1.920402, 4.473018], [1.386395, 1.920402, 7.45503], [1.497539, 9.979367, 1.491006], [1.497539, 9.979367, 4.473018], [1.497539, 9.979367, 7.45503], [1.497539, 9.979367, 10.437042], [4.353545, 1.100213, 0.0], [4.353545, 1.100213, 2.982012], [4.353545, 1.100213, 5.964024], [4.353545, 1.100213, 8.946036], [-1.469611, 10.799557, 2.982012], [-1.469611, 10.799557, 5.964024], [-1.469611, 10.799557, 8.946036], [-0.017654, 4.879998, 1.491006], [-0.017654, 4.879998, 4.473018], [-0.017654, 4.879998, 7.45503], [2.901588, 7.019771, 1.491006], [2.901588, 7.019771, 4.473018], [2.901588, 7.019771, 7.45503], [2.901588, 7.019771, 10.437042], [0.15338, 1.749455, 11.963305], [0.15338, 1.749455, 15.015832], [0.15338, 1.749455, 18.068359], [2.728299, 1.857822, 11.963305], [2.728299, 1.857822, 15.015832], [2.728299, 1.857822, 18.068359], [2.728299, 1.857822, -0.0], [0.085904, 5.69569, 11.963305], [0.085904, 5.69569, 15.015832], [0.085904, 5.69569, 18.068359], [2.79803, 6.204079, 11.963305], [2.79803, 6.204079, 15.015832], [2.79803, 6.204079, 18.068359], [2.79803, 6.204079, -0.0], [0.155635, 10.041948, 11.963305], [0.155635, 10.041948, 15.015832], [0.155635, 10.041948, 18.068359], [2.730554, 10.150314, 11.963305], [2.730554, 10.150314, 15.015832], [2.730554, 10.150314, 18.068359], [2.730554, 10.150314, -0.0], [4.316944, 0.107835, 10.437042], [4.316944, 0.107835, 13.489569], [4.316944, 0.107835, 16.542096], [4.316944, 0.107835, 19.594623], [1.409403, 3.697843, 13.489569], [1.409403, 3.697843, 16.542096], [1.409403, 3.697843, 19.594623], [4.307347, 3.949836, 10.437042], [4.307347, 3.949836, 13.489569], [4.307347, 3.949836, 16.542096], [4.307347, 3.949836, 19.594623], [-1.423413, 7.949934, 13.489569], [-1.423413, 7.949934, 16.542096], [-1.423413, 7.949934, 19.594623], [1.474531, 8.201926, 10.437042], [1.474531, 8.201926, 13.489569], [1.474531, 8.201926, 16.542096], [1.474531, 8.201926, 19.594623], [-1.433009, 11.791934, 13.489569], [-1.433009, 11.791934, 16.542096], [-1.433009, 11.791934, 19.594623], [2.915668, 4.030594, 11.963305], [2.915668, 4.030594, 15.015832], [2.915668, 4.030594, 18.068359], [-0.031733, 7.869175, 11.963305], [-0.031733, 7.869175, 15.015832], [-0.031733, 7.869175, 18.068359], [-0.031733, 7.869175, -0.0], [1.305074, 1.728429, 10.437042], [1.305074, 1.728429, 13.489569], [1.305074, 1.728429, 16.542096], [1.305074, 1.728429, 19.594623], [1.57886, 10.17134, 13.489569], [1.57886, 10.17134, 16.542096], [1.57886, 10.17134, 19.594623], [4.338338, 1.009316, 11.963305], [4.338338, 1.009316, 15.015832], [4.338338, 1.009316, 18.068359], [-1.454404, 10.890453, 11.963305], [-1.454404, 10.890453, 15.015832], [-1.454404, 10.890453, 18.068359], [-1.454404, 10.890453, -0.0], [0.005141, 4.781101, 10.437042], [0.005141, 4.781101, 13.489569], [0.005141, 4.781101, 16.542096], [0.005141, 4.781101, 19.594623], [2.878793, 7.118669, 13.489569], [2.878793, 7.118669, 16.542096], [2.878793, 7.118669, 19.594623]]}, "structure_after_relaxing_A": {"symbols": ["O", "O", "O", "O", "O", "O", "O", "O", "O", "O", "O", "O", "O", "O", "O", "O", "O", "O", "O", "O", "O", "O", "O", "O", "O", "O", "O", "O", "O", "O", "O", "O", "O", "O", "O", "O", "O", "O", "O", "O", "O", "O", "Al", "Al", "Al", "Al", "Al", "Al", "Al", "Ga", "Ga", "Ga", "Ga", "Ga", "Ga", "Ga", "Ga", "Ga", "Ga", "Ga", "Ga", "Ga", "Ga", "Ga", "Ga", "Ga", "Ga", "Ga", "Ga", "Ga", "O", "O", "O", "O", "O", "O", "O", "O", "O", "O", "O", "O", "O", "O", "O", "O", "O", "O", "O", "O", "O", "O", "O", "O", "O", "O", "O", "O", "O", "O", "O", "O", "O", "O", "O", "O", "O", "O", "O", "O", "O", "O", "In", "In", "In", "In", "In", "In", "In", "Al", "Al", "Al", "Al", "Al", "Al", "Al", "Al", "Al", "Al", "Al", "Al", "Al", "Al", "Al", "Al", "Al", "Al", "Al", "Al", "Al"], "cell": [[5.809, 0.0, 0.0], [-2.925066, 11.899769, 0.0], [0.0, 0.0, 21.120886]], "positions": [[0.19696, 1.884037, -0.100819], [0.169488, 1.975537, 2.954386], [0.155898, 1.981749, 5.964024], [0.20783, 1.884008, 9.020649], [2.789084, 2.120942, 2.979125], [2.794061, 2.137197, 5.964024], [2.774058, 2.099323, 8.989262], [0.056987, 5.75283, -0.086089], [0.036748, 5.936181, 2.955721], [0.035914, 5.950538, 5.964024], [0.061179, 5.939647, 9.010284], [2.814859, 5.907152, 3.000648], [2.84802, 5.949231, 5.964024], [2.81871, 5.912887, 8.945821], [0.129844, 10.002505, -0.091636], [0.102017, 9.783618, 2.979486], [0.089873, 9.762572, 5.964024], [0.102099, 9.804947, 8.930652], [2.725475, 9.988385, 2.97526], [2.728036, 9.91802, 5.964024], [2.723638, 9.998282, 8.967372], [4.305055, 0.081952, 1.465376], [4.297626, 0.031885, 4.473018], [4.301924, 0.058889, 7.470752], [1.609449, 3.888721, 1.479023], [1.61184, 3.928555, 4.473018], [1.606076, 3.915359, 7.447903], [1.492182, 3.817849, 10.330482], [4.113768, 4.0283, 1.510131], [4.146273, 4.044425, 4.473018], [4.155534, 4.03902, 7.423057], [-1.374195, 7.882473, 1.68872], [-1.262339, 7.855344, 4.473018], [-1.261135, 7.834453, 7.426118], [-1.334016, 7.923233, 10.232921], [1.343807, 8.030682, 1.608351], [1.272094, 7.971214, 4.473018], [1.276599, 7.972703, 7.445391], [-1.410588, 11.830079, 1.417238], [-1.413692, 11.867884, 4.473018], [-1.404059, 11.86178, 7.457832], [-1.417541, 11.854939, 10.51501], [2.942657, 4.03387, 0.038733], [2.962947, 4.056072, 3.004517], [2.977465, 4.0897, 5.964024], [2.96501, 4.036274, 8.876264], [-0.084749, 7.829239, 3.039269], [-0.093531, 7.810069, 5.964024], [-0.069635, 7.843574, 8.870919], [1.381892, 1.865564, 1.440587], [1.386395, 1.920402, 4.473018], [1.375488, 1.89225, 7.476499], [1.564823, 10.060821, 1.443947], [1.497539, 9.979367, 4.473018], [1.501959, 10.018206, 7.469973], [1.549035, 10.082712, 10.497793], [4.353264, 1.088463, -0.073726], [4.360181, 1.102817, 2.980033], [4.353545, 1.100213, 5.964024], [4.359147, 1.104885, 8.985513], [-1.449026, 10.817209, 2.958005], [-1.469611, 10.799557, 5.964024], [-1.452838, 10.833832, 8.984138], [-0.03116, 4.812573, 1.490995], [-0.017654, 4.879998, 4.473018], [-0.016332, 4.898938, 7.474573], [2.87112, 6.951633, 1.504071], [2.901588, 7.019771, 4.473018], [2.900003, 7.007837, 7.458623], [2.890455, 7.050525, 10.386761], [0.158714, 1.821143, 11.981551], [0.15338, 1.749455, 15.015832], [0.152819, 1.807166, 18.06101], [2.746555, 1.907189, 11.953999], [2.728299, 1.857822, 15.015832], [2.738671, 1.883511, 18.069236], [2.765052, 2.080374, -0.067486], [0.043159, 5.655702, 11.963648], [0.085904, 5.69569, 15.015832], [0.031386, 5.64538, 18.087171], [2.819205, 6.195502, 12.026001], [2.79803, 6.204079, 15.015832], [2.772743, 6.187597, 18.037778], [2.815119, 5.978169, -0.089151], [0.129283, 9.998463, 12.015951], [0.155635, 10.041948, 15.015832], [0.153769, 10.014951, 18.061778], [2.766775, 10.082517, 12.033365], [2.730554, 10.150314, 15.015832], [2.741735, 10.135603, 18.04707], [2.765354, 10.086368, -0.100867], [4.306187, 0.095575, 10.515987], [4.321084, 0.102892, 13.491727], [4.316944, 0.107835, 16.542096], [4.319537, 0.068995, 19.519233], [1.435334, 3.708975, 13.475842], [1.409403, 3.697843, 16.542096], [1.488856, 3.775613, 19.68753], [4.251268, 4.032179, 10.229617], [4.310093, 3.918029, 13.476216], [4.307347, 3.949836, 16.542096], [4.206648, 3.986418, 19.787446], [-1.419194, 7.958136, 13.47688], [-1.423413, 7.949934, 16.542096], [-1.477497, 7.917746, 19.601415], [1.333859, 8.060353, 10.307141], [1.448183, 8.188748, 13.474587], [1.474531, 8.201926, 16.542096], [1.453855, 8.145803, 19.606749], [-1.428993, 11.820464, 13.502914], [-1.433009, 11.791934, 16.542096], [-1.416467, 11.846333, 19.560117], [2.969324, 4.072576, 11.892541], [2.915668, 4.030594, 15.015832], [2.943592, 4.054946, 18.117616], [-0.080496, 7.811326, 11.904025], [-0.031733, 7.869175, 15.015832], [-0.050669, 7.824025, 18.090882], [-0.111205, 7.846246, 0.036731], [1.364495, 1.829728, 10.498353], [1.31524, 1.76659, 13.510545], [1.305074, 1.728429, 16.542096], [1.36485, 1.810811, 19.545687], [1.559046, 10.145686, 13.514576], [1.57886, 10.17134, 16.542096], [1.566713, 10.118487, 19.54016], [4.354798, 1.048649, 12.001229], [4.338338, 1.009316, 15.015832], [4.351097, 1.030701, 18.044474], [-1.45087, 10.891996, 12.003896], [-1.454404, 10.890453, 15.015832], [-1.446952, 10.88328, 18.06093], [-1.453052, 10.890952, -0.078657], [0.002717, 4.824184, 10.389036], [0.008682, 4.761564, 13.493317], [0.005141, 4.781101, 16.542096], [-0.024822, 4.729339, 19.620923], [2.873418, 7.140135, 13.511761], [2.878793, 7.118669, 16.542096], [2.84555, 7.034993, 19.595479]]}}, "run_times": ["r²SCAN relaxation of a strained layer in the DFT code, 2 runs (20 atoms): 20 to 44 s each on 16 vCPUs (AMD EPYC).", "r²SCAN bands and permittivity of a strained layer in the DFT code, 2 runs (20 atoms): 238 to 293 s each on 16 vCPUs (AMD EPYC).", "r²SCAN, HSE06, dielectric-dependent hybrid and spin–orbit levels of a strained layer in the DFT code, 2 runs (20 atoms): 62 to 68 s each on 16 vCPUs (AMD EPYC).", "r²SCAN relaxation of the superlattice (140 atoms): 93 s on 16 vCPUs (AMD EPYC)."]}